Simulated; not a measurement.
{"formula": "Ca2RhPt3Ga4", "space_group": "P-4m2", "property": "electric field gradients and quadrupole couplings", "method": {"name": "r²SCAN", "program": "dft", "known_error": "These runs use's own PAW data, which differ from the ground state's."}, "notes": ["The gradients are for atoms at rest. Vzz is the tensor's principal value of largest size. A coupling is the size of eQVzz/h, for the isotope's tabulated quadrupole moment Q (Stone, IAEA, INDC(NDS)-0833, 2021). A site's number counts its element's sites in the structure's order.", "Spin–orbit coupling is left out, which can move the gradients at and beside Pt. In our tests it moved some heavy elements' by next to nothing, and Bi's in Bi₂Se₃ by over half."], "caution": "Some of these results are doubtful; see the notes after them.", "values": {"sites": {"Ca": {"Vzz_1e21_V_per_m2": 0.8, "asymmetry": 0.09, "isotope": "43Ca", "quadrupole_coupling_size_MHz": 0.791, "highest_NQR_line_MHz": 0.169}, "Rh": {"Vzz_1e21_V_per_m2": 4.87, "asymmetry": 0.0}, "Pt1": {"Vzz_1e21_V_per_m2": 24.7, "asymmetry": 0.0, "Vzz_axis": "along c"}, "Pt2": {"Vzz_1e21_V_per_m2": -9.72, "asymmetry": 0.04, "Vzz_axis": "along c (towards a neighbouring Ga)"}, "Ga1": {"Vzz_1e21_V_per_m2": -1.47, "asymmetry": 0.0, "isotope": "69Ga", "quadrupole_coupling_size_MHz": 6.09, "highest_NQR_line_MHz": 3.04}, "Ga2": {"Vzz_1e21_V_per_m2": -1.47, "asymmetry": 0.0, "isotope": "69Ga", "quadrupole_coupling_size_MHz": 6.08, "highest_NQR_line_MHz": 3.04}, "Ga3": {"Vzz_1e21_V_per_m2": -4.28, "asymmetry": 0.1, "isotope": "69Ga", "quadrupole_coupling_size_MHz": 17.7, "highest_NQR_line_MHz": 8.87}}}, "structure": {"cell": {"a": 4.227, "c": 10.364}, "sites": [["Ca", "2g", 0, 0.5, 0.2431], ["Rh", "1a", 0, 0, 0], ["Pt", "1b", 0.5, 0.5, 0], ["Pt", "2g", 0, 0.5, 0.6347], ["Ga", "1c", 0.5, 0.5, 0.5], ["Ga", "1d", 0, 0, 0.5], ["Ga", "2g", 0, 0.5, 0.8739]], "relaxed_in": "r²SCAN", "starting_structure": "a calculated one from the Alexandria database"}, "ground_state": {"method": "r²SCAN", "program": "dft", "energy_above_hull_meV_per_atom": 0, "magnetic_order": "none"}, "notes_on_the_results": {"notes": ["By Löwdin's projections in the DFT code, Pt1's d orbitals hold 9.02 electrons, and dxy + dx²−y² − (dxz + dyz)/2 − dz² is −0.10, with z along the axis of Vzz; Pt2's d orbitals hold 9.05 electrons, and dxy + dx²−y² − (dxz + dyz)/2 − dz² is +0.04, with z along the axis of Vzz. These counts move charge from anions to cations, so they compare only between sites with like neighbours, and to about 0.03 electron. A positive imbalance makes Vzz more positive, but uneven p orbitals, which aren't counted, often outweigh it.", "The gradient at Pt1 and Pt2 is what is left of large parts that cancel.", "At Ca, Rh, Ga1, Ga2 and Ga3, a coarser mesh of k-points may change the gradient by up to a quarter, or by 0.04 × 10²¹ V/m² where it is small.", "We haven't compared a gradient at Pt1 and Pt2 with measurement, so the known error doesn't cover it."]}, "run_times": {"this_property": ["r²SCAN single point with electric field gradients (10 atoms, 2,250 k-points): 2.7 min on 4 vCPUs (Intel Xeon).", "r²SCAN single point with electric field gradients on a coarser k-mesh as a check (10 atoms, 968 k-points): 41 s on 4 vCPUs (Intel Xeon).", "r²SCAN single point (10 atoms, 486 k-points): 36 s on 4 vCPUs (AMD EPYC).", "Together these used 16 vCPU-minutes."]}}